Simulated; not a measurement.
{"formula": "AcMg4In2", "space_group": "R-3m", "property": "relaxed structure and formation energy", "method": {"name": "r²SCAN", "program": "dft", "known_error": "On alloys and other crystals with few anions or none in our tests, it missed measured formation enthalpies by 0.05 eV per atom and volumes by 1.5% on average."}, "notes": ["A learned potential took the relaxation's first steps, and DFT finished it. No distortion of lower symmetry was looked for, except any that an order of spins or orbitals brings, so the crystal may be unstable against one.", "The values with spin–orbit coupling rest on a further run, with no atom moved. All the others leave it out.", "The hull is built from a list of measured and predicted phases of these elements, in the same method. Most of those were relaxed by a learned potential and then loosely by DFT, which in a few left the potential's cell as it was.", "The states at the Fermi level are averaged over about 0.1 eV.", "A label such as Mg1 counts that element's sites, in the structure's order.", "The formation energy is relative to fcc Ac, hcp Mg and tetragonal In.", "Actinium has no stable isotope, so this crystal is radioactive."], "values": {"formation_energy_eV_per_atom": -0.315, "energy_above_hull_meV_per_atom": 18, "cohesive_energy_eV_per_atom": 2.48, "band_gap_eV": 0.0, "states_at_fermi_level_per_eV_per_atom": 0.34, "unenhanced_sommerfeld_coefficient_mJ_per_K2_per_mol_of_atoms": 0.81, "density_g_per_cm3": 4.98, "volume_Å3_per_atom": 26.4, "magnetic_order": "none", "formation_energy_with_spin_orbit_eV_per_atom": -0.317, "band_gap_with_spin_orbit_eV": 0.0, "states_at_fermi_level_with_spin_orbit_per_eV_per_atom": 0.34, "dimensions_of_bonding": 3, "is_polar": false, "nearest_neighbours_Å": {"Mg–In": 2.9, "Ac–In": 3.51}, "neighbours": {"Ac": "6 In at 3.51 Å and 8 Mg (2 at 3.73 and 6 at 3.87 Å)", "Mg1": "4 In (1 at 3.02 and 3 at 3.29 Å), 6 Mg (3 at 3.05 and 3 at 3.15 Å) and 1 Ac at 3.73 Å", "Mg2": "3 In at 2.90 Å, 7 Mg (3 at 3.05, 1 at 3.57 and 3 at 3.76 Å) and 3 Ac at 3.87 Å", "In": "7 Mg (3 at 2.90, 1 at 3.02 and 3 at 3.29 Å) and 3 Ac at 3.51 Å"}, "lowest_mixture_of_other_formulas": [{"formula": "AcMg2In2", "space_group": "I4/mmm", "share_of_atoms": 0.714, "formation_energy_eV_per_atom": -0.466, "structure_is_by_analogy": true}, {"formula": "Mg", "share_of_atoms": 0.286}], "energy_above_that_mixture_meV_per_atom": 18}, "structure": {"cell": {"a": 4.922, "c": 26.426}, "sites": [["Ac", "3a", 0, 0, 0], ["Mg", "6c", 0, 0, 0.141], ["Mg", "6c", 0, 0, 0.4325], ["In", "6c", 0, 0, 0.2553]], "relaxed_in": "r²SCAN", "before_relaxation": {"source": "a calculated one from the Open Quantum Materials Database", "space_group": "R-3m", "cell": {"a": 4.953, "c": 26.191}, "sites": [["Ac", "3a", 0, 0, 0], ["Mg", "6c", 0, 0, 0.1403], ["Mg", "6c", 0, 0, 0.43], ["In", "6c", 0, 0, 0.256]]}}, "notes_on_the_results": {"notes": ["Another structure of this formula, one from Alexandria in space group P4_2/mnm, lies 10 meV per atom above the crystal.", "The relaxed crystal is itself among the listed phases, one from OQMD.", "No moments survive from a start with parallel spins. The first, coarse run had moments, which died in the relaxation."]}, "run_times": {"relaxation_and_ground_state": ["The learned potential PET-MAD, first guess at the structure, which DFT may not use (7 atoms): 19 s on 4 vCPUs (AMD EPYC).", "r²SCAN single point, 4 runs (7 atoms): from 10 s (196 k-points, light settings) to 28 s (50 k-points, spin-polarised) on 4 vCPUs (Intel Xeon), summing to 88 s.", "r²SCAN relaxation, 2 runs (7 atoms, 256 k-points, spin-polarised, 6 steps): 40 to 72 s each on 16 vCPUs (Intel Xeon).", "r²SCAN single point with band energies (7 atoms, 256 k-points, bands at 150 k-points): 5 s on 16 vCPUs (AMD EPYC).", "r²SCAN single point with density of states (7 atoms, 108 k-points, 864-point k-mesh for the density of states): 25 s on 4 vCPUs (Intel Xeon).", "r²SCAN+SOC single point with density of states (7 atoms, 108 k-points, 864-point k-mesh for the density of states): 95 s on 16 vCPUs (Intel Xeon).", "Together these used 65 vCPU-minutes."]}}